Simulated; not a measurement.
{"formula": "BiTeI", "space_group": "P3m1", "property": "the band gap in LAK, TASK, mTASK or HLE17, semilocal stand-ins for a hybrid", "method": {"name": "a meta-GGA made for gaps, starting from the crystal as relaxed in r²SCAN+rVV10", "program": "VASP 6.6.1", "settings": {"functional": "mTASK"}, "run_in": "mTASK", "in_general": "Each meta-GGA is self-consistent on the ground state's structure and magnetic order, without spin–orbit coupling. In our tests against measured gaps, mean errors for s–p semiconductors and wide-gap insulators were: TASK +0.1 and −0.5 eV, mTASK +0.4 and +0.5, LAK −0.2 and −2.4, HLE17 −0.3 and −1.7, and r²SCAN −0.6 and −2.5. All were low for oxides with empty d shells, and TASK averaged −0.7 in oxides and fluorides. VASP gives the levels, and our own scripts find the band edges. Any check in GPAW calls Libxc through a wrapper of our own for LAK and HLE17, and makes some of its PAW files afresh.", "caveats": ["With Tl, Pb or Bi, mTASK's gaps lay 1.0 eV over the measured ones on average in our six tests, partly for want of spin–orbit coupling.", "It is sometimes given in P3, a subgroup of this structure's P3m1."]}, "notes": ["With Tl, Pb or Bi, mTASK's gaps lay 1.0 eV over the measured ones on average in our six tests, partly for want of spin–orbit coupling."], "values": {"band_gap_in_mTASK_in_eV": 2.14, "excess_of_the_least_direct_gap_over_the_band_gap_in_mTASK_in_eV": 0.01}, "structure": {"cell": {"a": 4.357, "c": 7.012}, "sites": [["Bi", "1a", 0, 0, 0], ["Te", "1b", "1/3", "2/3", 0.2426], ["I", "1c", "2/3", "1/3", 0.7005]], "relaxed_in": "r²SCAN+rVV10", "starting_structure": "a calculated one from the Materials Project"}, "notes_on_the_results": {"notes": ["Band gap in mTASK, by VASP, on the structure that r²SCAN+rVV10 gave: 2.14 eV, indirect, from a point near k = (0.02, 0.02, 0.5) to A. At their nearest, the two edges' k-points lie 0.06 Å⁻¹ apart. The least direct gap is 2.15 eV, at A. Here k is in the reciprocal axes of the conventional cell.", "Band gap in r²SCAN+rVV10 itself, by our DFT code in the ground state: 1.47 eV, indirect, from a point near k = (0.04, 0.02, 0.49) to A."]}, "run_times": {"this_calculation": ["VASP, mTASK ground state and band-edge search (3 atoms, 108 k-points): 45 s on 16 vCPUs (AMD EPYC)."]}}